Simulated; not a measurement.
{"formula": "AgInO2", "space_group": "R-3m", "property": "point defect", "of": {"defect": "interstitial H"}, "method": {"name": "r²SCAN supercell at one k-point, searched from several starting structures in PBEsol, corrected for its size, and set against HSE06's band edges", "program": "VASP 6.6.1, with our DFT code for the band edges and the permittivity, and pydefect 0.10.1 for the correction", "known_error": "Hydrogen's levels were 0.07 eV from measured ones on average in eight semiconductors; formation energies were 0.5 eV off for Schottky and Frenkel pairs, nearly all in halides, and a like calculation of neutral oxygen vacancies was 0.8 eV off."}, "notes": ["Charges from +1 to −1 were calculated, in a supercell of 64 atoms whose images lie 9.9 Å apart. There, at one k-point, VASP relaxed twelve defect structures with PBEsol, and then, with r²SCAN, the best at each charge that the defect held. A relaxation stops, often at its first step in the second functional, once it is predicted to gain under 4 meV more in the first or 8 meV in the second, and that gain is counted. One that runs out of steps may have up to 50 meV left. The size correction (after Kumagai and Oba) uses a static permittivity of 7.4 to 9.0 by axis.", "Steam and hydrogen's other gaseous compounds are counted only as solids at 0 K, so in a crystal that hydrogen reduces easily the true formation energy is higher.", "Only a few of its possible places were calculated, so a lower one may have been missed. Only the nearest neighbours are listed, so longer bonds may be left out.", "The remaining notes are on the crystal's structure and ground state.", "r²SCAN puts Cu's and Ag's filled d levels too high, so such a compound's gap is typically 0.8 to 1.5 eV too narrow, and can close."], "caution": "Some of these results are doubtful; see the notes after them.", "structure": {"cell": {"a": 3.284, "c": 18.951}, "sites": [["Ag", "3a", 0, 0, 0], ["In", "3b", 0, 0, 0.5], ["O", "6c", 0, 0, 0.11]], "relaxed_in": "r²SCAN", "starting_structure": "a measured one from the Crystallography Open Database"}, "values": {"host_band_gap_eV": 1.62, "stable_charges": [1, 0], "transition_levels": [{"charges": "+1/0", "above_valence_band_eV": 1.56, "below_conduction_band_eV": 0.06, "kind": "shallow donor"}], "formation_energy_with_fermi_level_at_valence_band_top_eV": {"+1": 0.33, "0": 1.88}, "formation_energy_with_fermi_level_in_mid_gap_eV": 1.13, "growth_for_these_energies": {"chemical_potentials_from_elements_at_0_K_eV": {"H": -1.33}, "in_equilibrium_with": ["elemental Ag", "solid In₂O₃ from the Materials Project", "solid InO(OH) from the Materials Project"]}}, "ground_state": {"method": "r²SCAN", "program": "our DFT code", "energy_above_hull_meV_per_atom": 0, "magnetic_order": "none"}, "notes_on_the_results": {"notes": ["Aligned by the mean electrostatic potential, HSE06's valence-band top lies 0.66 eV below r²SCAN's, and its conduction-band bottom 0.23 eV above r²SCAN's, whose gap is 0.73 eV with the supercell's settings. Unless it is said below, a deep level stays put while those edges move, so its depth changes by that edge's shift.", "The level (+1/0) is shallow: no deeper state of its electron was found by a search that began in PBEsol, and a hydrogen-like model with a calculated band mass of 0.32 free-electron masses binds it by roughly 0.062 eV.", "At a charge of +1, it has 1 O at 0.99 Å.", "By these energies the crystal can't form from O₂ at 1000 K and 1 bar (−1.10 eV for O), so the growth that needs the least of that gas is taken, whether or not it is the best. From H₂ gas at 1000 K and 1 bar, whatever else that would form, H⁺ costs −0.29 eV with the Fermi level at the valence-band top.", "These numbers aren't settled, and are only for information. With the Fermi level at the valence-band top, the formation energy came out at 4.52 eV at a charge of −1."]}, "run_times": {"this_property": ["Our DFT code, r²SCAN single point (4 atoms, 196 k-points): 3 s on 4 vCPUs (AMD EPYC).", "Our DFT code, HSE06 single point with band energies (4 atoms, 256 k-points, bands at 3 k-points): 82 s on 16 vCPUs (Intel Xeon).", "Our DFT code, r²SCAN single point with band energies (4 atoms, 432 k-points, bands at 4 k-points): 4 s on 4 vCPUs (Intel Xeon).", "Our DFT code, r²SCAN DFPT Γ-point phonons, permittivity and Born charges with their ground state (4 atoms, 256 k-points, 256-point k-mesh for the field's response in a reduced basis): 5.4 min on 4 vCPUs (Intel Xeon).", "pydefect, finite-size charge corrections, 12 runs: 2 to 3 s each on 4 vCPUs (AMD EPYC), summing to 27 s.", "Its runs, timed or not, include those on the perfect crystal, and any on an element, but not those behind its hull of competing phases."]}}